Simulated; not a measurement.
{"title": "Selective deposition: H₂ [hydrogen] on what Mo(CO)₆ [hexacarbonylmolybdenum] leaves on amorphous WO₃ with 4.1 OH per nm² (a model of tungsten's native oxide)", "notation": "A star marks what is bound to the surface. CO is carbonyl. Where an atom is called the face's, it may be the fragment's.", "series": [{"series": "Selective deposition: H₂ [hydrogen] on what Mo(CO)₆ [hexacarbonylmolybdenum] leaves on each surface", "what_changes": "the surface"}, {"series": "Selective deposition: H₂ [hydrogen] on what each precursor leaves on amorphous WO₃ with 4.1 OH per nm² (a model of tungsten's native oxide)", "what_changes": "the precursor"}, {"series": "Selective deposition: each co-reactant on what Mo(CO)₆ [hexacarbonylmolybdenum] leaves on amorphous WO₃ with 4.1 OH per nm² (a model of tungsten's native oxide)", "what_changes": "the co-reactant"}], "method": {"slab": "The slab is a free film of fixed area, which a learned potential quenched from the melt, gave three split water molecules on top, and annealed. r²SCAN+rVV10 then relaxed it, and found no lower form in three anneals of 2 ps from 700 K. Its lower part is held, and its back is bare. It carries the product of the fastest first reaction that was found, Mo(CO)₆ → Mo(CO)₅* + CO. For this record DFT relaxed all but the 41 held atoms of the slab's 116 (MoW₂₄C₅H₆O₈₀), in a periodic cell of 13.00 by 13.00 Å at 120° (1.46 nm²) that is 30 Å high.", "dft": "Plane-wave PAW DFT, with a cutoff of 540 eV (around which the plane waves fade out), the Γ point alone, Gaussian smearing of 0.01 eV and a dipole correction. Each gas is one molecule in a box, at the same cutoff. Structures were converged on r²SCAN+rVV10's own forces, to 0.03 eV/Å unless a doubt says otherwise, by our optimiser, in which a learned potential only chooses the next point. Each energy is then a single point with a search for lower electronic states, magnetic ones included. The values in HSE06-D3(BJ), optB88-vdW and rev-vdW-DF2 are such single points on r²SCAN+rVV10's structures, and not those methods' own minima or saddles. ωB97M-V was run only where r²SCAN+rVV10 gives the slab a gap of over 1.2 eV in all the states concerned.", "search_for_poses": "The bound state is the lowest unreacted one that the searches for reactions met, so only places near the reacting sites were tried.", "search_for_reactions": "The sorts of reaction were chosen by rule, from the molecule's groups and the face's sites. Each was searched with the potential PET-MAD (PET-MAD-S 1.6, learned from r²SCAN without spin), with D3(BJ) added, from many docked starts at a few sites of each kind, by climbing from half-made bonds and by driving them. A second search with a learned potential proposed further paths. DFT followed the likeliest paths of the likeliest sorts, going by their tops and by how firmly their products are held. A product is its own path's, where one was joined, and a lower one may lie at another site. A saddle has a negative curvature in DFT, and was followed down on both sides. No barrier was searched for between the gas, the bound state and a path's own start. A lower path, or another reaction altogether, may exist.", "warnings": "The optimiser's points go through the program's interface for dynamics, which can warn of a trajectory's energy whenever the search jumps to an unrelated structure. A real change of electronic state at a given structure shows against its single point, and is then listed as a doubt.", "states": "All of these are r²SCAN+rVV10's, unless a key names another method. An atom's number is its place in the cell, and a bonded neighbour is any atom within about 1.3 times the sum of the covalent radii, which at a saddle can be a mere contact. Energies count from the surface before the step, with any arriving gas far away. An imaginary wavenumber is from DFT's curvature along a direction that the optimiser's model gave, so its size is a lower limit. A slab's gap and edges are those of the whole thin slab at its k-points, surface states and underside included, so they aren't the material's own. Where a molecule has no bound empty level, its LUMO is a state of its box. The dipole is the whole cell's, and is positive where its positive end is on top. Positions are those of the molecule and the atoms that hold it, with the vacuum along +z."}, "known_errors": ["This method's transition states missed our check against measurements: r²SCAN+rVV10 put 18 of 19, mostly of small molecules on silicon and metals, lower against the gas than experiments do, and was off by 0.38 eV on average (76% of their mean size, or 3.7 decades in a rate at 250 °C), and rev-vdW-DF2 by 0.30 eV (59%). A second check judged r²SCAN+rVV10's mean errors by pass marks that we fixed beforehand. Its measurements are mostly of small molecules, and its desorptions mostly of weakly bound ones, near 200 K. The 55 free-energy barriers to desorption from metals were 22% off, mostly too high, which passes, but is no better than guessing one value for all (rev-vdW-DF2 was 30% off, mostly too low, and misses). Without Au and Ag r²SCAN+rVV10's error is 32%, which would miss. The 31 on bare oxides and graphite were 18% off, which passes (rev-vdW-DF2 was 29% off, and misses). The 20 prefactors of desorption were 1.5 decades off, mostly too high, which only just passes, but is no better than guessing one value for all. The 16 free-energy barriers to a first reaction on metals were 26% off, mostly too low, which misses (rev-vdW-DF2 was 26% off, mostly too low, and misses). The 14 free-energy barriers to a layer's decomposition on metals were 51% off, mostly too high, which misses, and is no better than guessing one value for all (rev-vdW-DF2 was 50% off, and misses). The worst was four times too high, in a perfect layer that left its fragments no free site, and 3 more layers gave no value. The 10 chances that a precursor reacts at a collision were 4.2 decades off, too high in 8, which misses, and is no better than guessing one value for all (rev-vdW-DF2 was 4.0 decades off, too high in 8, and misses). About half of those references are our estimates from the dose that saturates a face, whereas the calculation is for its best site. The 12 chances that H₂ or CH₄ reacts at a collision with a metal were 1.6 decades off, too high in 12, which passes (rev-vdW-DF2 was 1.0 decades off, too high in 10, and passes). The 43 full layers' densities were 27% off, which misses. On metals the outcome was right for 42 of 43 molecules that react on heating, and 18 of 27 that leave whole, which misses. Another 5 of its slowest cases hadn't ended. No rate was checked for a precursor of Mo, Ru or Hf, on a native oxide, or for any precursor on a layer.", "In r²SCAN+rVV10, 39 bound states moved by 0.02 eV on average (1% of the binding), and by 0.2 eV at most. The tops of 34 fastest reactions moved by 0.11 eV (11% of the barrier): four were lower by 0.1 to 0.5 eV, and three were higher, the worst by 0.8 and 1.2 eV. Once a slower reaction's top fell by 0.5 eV, which made it the fastest. Both searches share their potentials and their rules for sites, so they can miss the same path.", "Outside the rates, energies are electronic ones, extrapolated to no smearing, with no zero-point, thermal or entropy terms and no spin–orbit coupling. They hold for this slab and coverage, and the slab's size wasn't varied for this case.", "The face is one ideal slab, without steps, defects or impurities other than any that its description names, and it carries one such molecule in each cell.", "These are calculated steps on ideal slabs, and no forecast of whether or where a film grows, even where the methods agree. A rule that we built on such steps called 22 of 50 published cases of selective deposition rightly (44%), where always saying “no selectivity” gets 25."], "doubts": ["This is one patch of 1.5 nm² of one glass, whose sites differ from each other and from other patches'. All of its W is W(VI), where a real native oxide has lower oxides and the metal beneath it, which can take or give electrons.", "The fragment is taken as given. By r²SCAN+rVV10 at 250 °C and 10 Pa it forms at 10^-6.2 s⁻¹ for each site. That first reaction has doubts of its own.", "Some of these results are doubtful; see the notes after them."], "binding": {"value": {"quantity": "adsorption energy, which is negative where it binds. With its sign turned it's the barrier to desorption, if none lies in the way of adsorption", "eV": {"r²SCAN+rVV10": -0.11, "HSE06-D3(BJ)": -0.14, "optB88-vdW": -0.16, "rev-vdW-DF2": -0.12}, "agreement": "The slab's 4 methods with dispersion agree on the sign, and span 0.05 eV, or 45% of r²SCAN+rVV10's value."}, "held_by": "no bond or hydrogen bond, going by distances", "shortest_distances_Å": {"its H to the face's O": 2.83}, "states": {"the surface alone": {"bonded_neighbours_Å": {"O24": "W37 1.78, W21 2.08", "O26": "W29 1.81, W21 1.99"}, "bader_charges_e": {"O24": -1.05, "O26": -1.12}, "gap_eV": {"r²SCAN+rVV10": 0.6, "HSE06-D3(BJ)": 1.09}, "band_edges_from_the_vacuum_eV": {"r²SCAN+rVV10": {"highest_filled": -6.23, "lowest_empty": -5.63}, "HSE06-D3(BJ)": {"highest_filled": -6.56, "lowest_empty": -5.47}}, "dipole_e_Å": 0.14}, "the free molecule": {"bonded_neighbours_Å": {"H117": "H118 0.74"}, "bader_charges_e": {"H117": 0.0}, "homo_lumo_gap_eV": {"r²SCAN+rVV10": 10.91, "HSE06-D3(BJ)": 11.49}}, "the bound molecule": {"bonded_neighbours_Å": {"O24": "W37 1.79, W21 2.08", "O26": "W29 1.81, W21 1.99", "H117": "H118 0.75"}, "bader_charges_e": {"O24": -1.06, "O26": -1.12, "H117": 0.01, "sum over the atoms from the gas": 0.0}, "gap_eV": {"r²SCAN+rVV10": 0.6, "HSE06-D3(BJ)": 1.09}, "dipole_e_Å": 0.14}}, "vibrations": {"method": "r²SCAN+rVV10, harmonic, with imaginary wavenumbers written as negative", "moving_atoms": "H2", "zero_point_energy_less_the_reactants_eV": 0.04, "wavenumbers_per_cm": [4376, 213, 173, 165, 113, 88]}, "positions_Å": "W21 -2.61 11.40 12.94; O24 -1.20 12.21 14.23; O26 -3.73 10.95 14.51; W29 -4.66 9.82 15.59; W37 0.30 13.18 14.33; H117 -2.76 12.74 16.52; H118 -3.06 12.80 17.20"}, "notes_on_the_binding": ["HSE06-D3(BJ)'s values are less sure, since the program warned of the surface alone and the bound molecule (dispersion reference change)."], "reactions": [{"sort": "displacement of the whole fragment from the face", "equation": "Mo(CO)₅* + H₂ → Mo(CO)₅(H₂), which leaves the face", "outcome": "DFT joined no sound path from the reactants to the product. Nor did it find a saddle near the proposed top.", "doubts": ["Some of these results are doubtful; see the notes after them."], "values": [{"quantity": "barrier, from the bound molecule to the constrained top", "eV": {"r²SCAN+rVV10": 0.6, "HSE06-D3(BJ)": 0.55, "optB88-vdW": 0.69, "rev-vdW-DF2": 0.65}, "agreement": "The slab's 4 methods with dispersion span 0.14 eV, or 23% of r²SCAN+rVV10's value."}, {"quantity": "energy of the constrained top, from the reactants apart", "eV": {"r²SCAN+rVV10": 0.49, "HSE06-D3(BJ)": 0.41, "optB88-vdW": 0.53, "rev-vdW-DF2": 0.53}, "agreement": "The slab's 4 methods with dispersion agree on the sign, and span 0.12 eV, or 24% of r²SCAN+rVV10's value."}, {"quantity": "reaction energy with the by-product in the gas, from the reactants apart", "eV": {"r²SCAN+rVV10": 0.75, "HSE06-D3(BJ)": 0.68, "optB88-vdW": 0.93, "rev-vdW-DF2": 0.68}, "agreement": "The slab's 4 methods with dispersion agree on the sign, and span 0.25 eV, or 33% of r²SCAN+rVV10's value."}], "notes": ["HSE06-D3(BJ)'s values are less sure, since the program warned of the surface before the step, the surface after the step, the leaving gas and the constrained top (dispersion reference change)."], "states": [{"state": "the constrained top", "lengths_Å": {"Mo106–H118": 2.14, "Mo106–O74": 2.76, "Mo106–H117": 2.14, "H117–H118": 0.77}, "bonded_neighbours_Å": {"O74": "W29 1.71", "Mo106": "C115 1.96, C113 1.99, C111 2.05, C109 2.06, C107 2.09, H117 2.14, H118 2.14", "H117": "H118 0.77, Mo106 2.14", "H118": "H117 0.77, Mo106 2.14"}, "bader_charges_e": {"O74": -0.91, "Mo106": 1.43, "H117": -0.01, "H118": 0.0}, "gap_eV": {"r²SCAN+rVV10": 0.58, "HSE06-D3(BJ)": 1.12}, "dipole_e_Å": 0.19}, {"state": "the surface after the step", "is": "a minimum", "bonded_neighbours_Å": {"O74": "W29 1.69"}, "bader_charges_e": {"O74": -0.84}, "gap_eV": {"r²SCAN+rVV10": 2.82, "HSE06-D3(BJ)": 3.82}, "band_edges_from_the_vacuum_eV": {"r²SCAN+rVV10": {"highest_filled": -8.19, "lowest_empty": -5.36}, "HSE06-D3(BJ)": {"highest_filled": -8.97, "lowest_empty": -5.14}}, "dipole_e_Å": 0.36}], "positions_Å": {"the constrained top": "W29 -4.69 9.85 15.56; O74 -3.76 9.63 16.98; Mo106 -2.19 8.07 18.63; C107 -3.50 9.37 19.59; O108 -4.16 10.07 20.21; C109 -1.16 9.59 17.69; O110 -0.54 10.43 17.23; C111 -3.06 6.52 19.64; O112 -3.46 5.63 20.24; C113 -0.80 6.77 18.03; O114 0.04 6.00 17.84; C115 -1.02 8.36 20.17; O116 -0.32 8.49 21.07; H117 -3.61 7.24 17.26; H118 -2.99 7.28 16.80", "the surface after the step": "W29 -4.66 9.81 15.60; O74 -3.74 9.59 17.00"}, "notes_on_the_results": {"doubts": ["Its top is no saddle, but a structure on the way that stands in for one, so it's rough.", "The relaxation of the leaving gas ran out of steps, with a largest force of 0.09 eV/Å."]}}, {"sort": "displacement of the fragment's CO", "equation": "Mo(CO)₅* + H₂ → Mo(CO)₄(H₂)* + CO", "reacting_bonds": {"where_the_path's_search_began": "at the grafted Mo", "bonds_to_form": ["Mo106–H118"], "bonds_to_break": ["Mo106–C111"], "pairs_that_the_search_drew_together": ["Mo106–H117"], "bonds_free_to_break_or_stay": ["H117–H118"]}, "outcome": "One saddle was found on the path.", "doubts": ["Some of these results are doubtful; see the notes after them."], "values": [{"quantity": "barrier, from the bound molecule to the highest saddle", "eV": {"r²SCAN+rVV10": 1.35, "HSE06-D3(BJ)": 1.32, "optB88-vdW": 1.37, "rev-vdW-DF2": 1.38}, "agreement": "The slab's 4 methods with dispersion span 0.06 eV, or 4% of r²SCAN+rVV10's value."}, {"quantity": "energy of the highest saddle, from the reactants apart", "eV": {"r²SCAN+rVV10": 1.24, "HSE06-D3(BJ)": 1.18, "optB88-vdW": 1.21, "rev-vdW-DF2": 1.27}, "agreement": "The slab's 4 methods with dispersion agree on the sign, and span 0.09 eV, or 7% of r²SCAN+rVV10's value."}, {"quantity": "reaction energy with all the products on the surface, from the reactants apart", "eV": {"r²SCAN+rVV10": 0.85, "HSE06-D3(BJ)": 0.76, "optB88-vdW": 0.85, "rev-vdW-DF2": 0.88}, "agreement": "The slab's 4 methods with dispersion agree on the sign, and span 0.12 eV, or 14% of r²SCAN+rVV10's value."}, {"quantity": "reaction energy with the by-product in the gas, from the reactants apart", "eV": {"r²SCAN+rVV10": 1.0, "HSE06-D3(BJ)": 0.93, "optB88-vdW": 1.04, "rev-vdW-DF2": 1.01}, "agreement": "The slab's 4 methods with dispersion agree on the sign, and span 0.11 eV, or 11% of r²SCAN+rVV10's value."}, {"quantity": "desorption energy of the by-product, which includes the surface's relaxation afterwards, with no barrier searched for", "eV": {"r²SCAN+rVV10": 0.15, "HSE06-D3(BJ)": 0.17, "optB88-vdW": 0.19, "rev-vdW-DF2": 0.13}, "agreement": "The slab's 4 methods with dispersion agree on the sign, and span 0.06 eV, or 40% of r²SCAN+rVV10's value."}], "notes": ["HSE06-D3(BJ)'s values are less sure, since the program warned of the surface before the step, the path's start, the saddle, the path's end and the surface after the step (dispersion reference change)."], "states": [{"state": "the saddle", "is": "a saddle", "energy_eV": 1.24, "lengths_Å": {"Mo106–H118": 2.68, "Mo106–C111": 3.16, "Mo106–H117": 2.91, "H117–H118": 0.75}, "angles_deg": {"C111–Mo106–H118": 60, "H117–H118–Mo106": 100}, "imaginary_wavenumber_per_cm": 196, "bonded_neighbours_Å": {"Mo106": "C109 1.89, C115 1.96, C113 2.03, C107 2.06, O74 2.19", "C111": "O112 1.13", "H117": "H118 0.75", "H118": "H117 0.75"}, "bader_charges_e": {"Mo106": 1.45, "C111": 1.17, "H117": 0.01, "H118": 0.0}, "gap_eV": {"r²SCAN+rVV10": 0.56, "HSE06-D3(BJ)": 1.09}, "dipole_e_Å": 0.26}, {"state": "the path's end", "is": "a minimum", "energy_eV": 0.85, "lengths_Å": {"Mo106–H118": 2.0, "Mo106–C111": 4.52, "Mo106–H117": 2.01, "H117–H118": 0.79}, "bonded_neighbours_Å": {"Mo106": "C109 1.95, C115 1.96, C113 2.03, C107 2.05, H118 2.00, H117 2.01, O74 2.20", "C111": "O112 1.13", "H117": "H118 0.79, Mo106 2.01", "H118": "H117 0.79, Mo106 2.00"}, "bader_charges_e": {"Mo106": 1.43, "C111": 1.21, "H117": 0.01, "H118": -0.02}, "gap_eV": {"r²SCAN+rVV10": 0.48, "HSE06-D3(BJ)": 0.99}, "dipole_e_Å": 0.23}, {"state": "the surface after the step", "is": "a minimum", "lengths_Å": {"Mo106–H118": 2.01, "Mo106–H117": 2.01, "H117–H118": 0.79}, "bonded_neighbours_Å": {"Mo106": "C109 1.95, C115 1.96, C113 2.03, C107 2.05, H118 2.01, H117 2.01, O74 2.20", "H117": "H118 0.79, Mo106 2.01", "H118": "H117 0.79, Mo106 2.01"}, "bader_charges_e": {"Mo106": 1.43, "H117": -0.01, "H118": -0.01}, "gap_eV": {"r²SCAN+rVV10": 0.53, "HSE06-D3(BJ)": 1.05}, "band_edges_from_the_vacuum_eV": {"r²SCAN+rVV10": {"highest_filled": -6.05, "lowest_empty": -5.51}, "HSE06-D3(BJ)": {"highest_filled": -6.41, "lowest_empty": -5.36}}, "dipole_e_Å": 0.23}], "notes_on_the_results": {"doubts": ["Another proposed path, which might be lower, came to nothing in DFT. The path has a hump, at which no saddle was found."]}}], "other_sorts_that_were_searched": [{"sort": "scission of its H–H bond across the fragment's bond to the face", "equation": "Mo(CO)₅* + H₂ → MoH(CO)₅* + H*, with that H on an atom that held the fragment", "outcome": "In DFT its product fell back, with no barrier."}], "rates": {"about": "Rates are by transition-state theory, from each named method's energies on r²SCAN+rVV10's structures, with a value for each temperature. The spread is the range of the methods' logarithms. rev-vdW-DF2 and optB88-vdW are close kin, so their agreement shows little. Gases are ideal, with their translation, rigid rotation, symmetry number and spin. Calculated vibrations are r²SCAN+rVV10's harmonic ones, of the whole molecule and of the surface's light atoms that it engages. A small imaginary one counts as real, and any under 50 cm⁻¹ is raised to that. Estimated vibrations come from a rule of ours, which turns a gas's rigid motions into soft vibrations and is fitted to calculated ones, so their prefactors are only typical ones. On 919 calculated states, most of them outside that fit, it misses the free energy's thermal part by 12% on average (about 13-fold in a rate at 280 °C), and by far more with bulky ligands, so it's shifted to match a like calculated state where there is one. Where H₂ meets a precursor's fragment, the estimate for a top or an added product is instead the median of the like calculated ones, which misses those by 7% on average. Every site is taken to cover 0.2 nm², to match the calculated one, to ignore its neighbours and to trap each molecule that strikes it while it's empty. Desorption follows from that by detailed balance. “At once” marks a constant over kT/h, about 10¹³ s⁻¹, where this theory fails and no spread is given. A reaction's rate is how fast an unreacted site is converted for good, if that were its only reaction. A product can fall back until its by-product leaves, or until a further step uses it up, which is assumed to take a second. Only the time that a site spends unreacted is counted, so a rate can exceed that step's. The rate includes the wait for a molecule, so it can't exceed the collisions, and methods that all reach that limit may still differ on the barrier. Tunnelling, other conformers and a weakly bound molecule's free gliding are left out, so the spread isn't the whole error. These are single steps on an ideal face, and not rates of growth.", "celsius": [150, 250, 350, 450], "gas_pressure_Pa": 10, "log10_collisions_with_a_site_per_second": [5.3, 5.2, 5.2, 5.1], "the_whole_molecule": {"vibrations": "calculated", "entropy_of_adsorption_J_per_mol_K_at_250_C_and_1_bar": -66, "desorption": {"log10_prefactor_per_second_at_250_C": 12.4, "arrhenius_activation_energy_eV_at_250_C": {"r²SCAN+rVV10": 0.02, "rev-vdW-DF2": 0.03, "optB88-vdW": 0.07, "HSE06-D3(BJ)": 0.05}, "log10_rate_constant_per_second": {"r²SCAN+rVV10": [12.2, 12.2, 12.3, 12.3], "rev-vdW-DF2": [12.1, 12.2, 12.2, 12.2], "optB88-vdW": [11.6, 11.8, 11.9, 11.9], "HSE06-D3(BJ)": [11.8, 12.0, 12.0, 12.1], "spread": [0.6, 0.4, 0.4, 0.4]}}, "log10_share_of_sites_taken_if_it_did_not_react": {"r²SCAN+rVV10": [-6.9, -7.0, -7.1, -7.1], "rev-vdW-DF2": [-6.9, -7.0, -7.1, -7.1], "optB88-vdW": [-6.4, -6.6, -6.7, -6.8], "HSE06-D3(BJ)": [-6.6, -6.8, -6.9, -6.9], "spread": [0.5, 0.4, 0.4, 0.3]}}, "reactions": [{"equation": "Mo(CO)₅* + H₂ → Mo(CO)₅(H₂), which leaves the face", "note": "A constrained structure stands in for its transition state, so its rate is rough.", "vibrations": "calculated and estimated", "over_its_transition_state_from_the_bound_molecule": {"log10_prefactor_per_second_at_250_C": 10.8, "arrhenius_activation_energy_eV_at_250_C": {"r²SCAN+rVV10": 0.57, "rev-vdW-DF2": 0.62, "optB88-vdW": 0.66, "HSE06-D3(BJ)": 0.52}, "log10_rate_constant_per_second": {"r²SCAN+rVV10": [4.1, 5.4, 6.2, 6.9], "rev-vdW-DF2": [3.4, 4.9, 5.8, 6.5], "optB88-vdW": [3.0, 4.5, 5.5, 6.2], "HSE06-D3(BJ)": [4.6, 5.8, 6.6, 7.2], "spread": [1.6, 1.3, 1.1, 1.0]}}, "log10_chance_that_a_colliding_molecule_reacts_before_it_leaves": {"r²SCAN+rVV10": [-8.1, -6.9, -6.0, -5.4], "rev-vdW-DF2": [-8.7, -7.3, -6.4, -5.7], "optB88-vdW": [-8.7, -7.3, -6.4, -5.7], "HSE06-D3(BJ)": [-7.2, -6.2, -5.4, -4.9], "spread": [1.5, 1.1, 1.0, 0.8]}, "log10_rate_per_site_per_second_if_it_were_the_only_reaction": {"r²SCAN+rVV10": [-2.8, -1.7, -0.8, -0.2], "rev-vdW-DF2": [-3.4, -2.1, -1.2, -0.6], "optB88-vdW": [-3.5, -2.1, -1.2, -0.5], "HSE06-D3(BJ)": [-2.0, -1.0, -0.2, 0.3], "spread": [1.5, 1.1, 1.0, 0.9]}}, {"equation": "Mo(CO)₅* + H₂ → Mo(CO)₄(H₂)* + CO", "vibrations": "calculated", "over_its_transition_state_from_the_bound_molecule": {"log10_prefactor_per_second_at_250_C": 13.2, "log10_rate_constant_per_second": {"r²SCAN+rVV10": [-2.8, 0.3, 2.3, 3.8], "rev-vdW-DF2": [-3.2, -0.1, 2.1, 3.6], "optB88-vdW": [-3.0, 0.1, 2.2, 3.7], "HSE06-D3(BJ)": [-2.5, 0.5, 2.6, 4.0], "spread": [0.7, 0.6, 0.5, 0.4]}}, "log10_rate_per_site_per_second_if_it_were_the_only_reaction": {"r²SCAN+rVV10": [-9.7, -6.8, -4.7, -3.3], "rev-vdW-DF2": [-10.0, -7.0, -5.0, -3.5], "optB88-vdW": [-9.4, -6.5, -4.5, -3.1], "HSE06-D3(BJ)": [-9.0, -6.2, -4.3, -2.9], "spread": [1.0, 0.8, 0.7, 0.6]}}]}, "notes_on_the_results": {"doubts": ["D3's coefficients for W switch near these structures, by a step of about 0.13 eV for each such atom, so HSE06-D3(BJ)'s values are less sure."]}, "run_times": ["r²SCAN+rVV10 relaxation, with the learned potential PET-MAD choosing the steps, 13 runs (105 to 118 atoms): 82 to 375 s each on 16 vCPUs (AMD EPYC, Intel Xeon).", "r²SCAN+rVV10 single point, with a search for lower electronic states, 21 runs (105 to 118 atoms): 84 to 351 s each on 16 vCPUs (AMD EPYC, Intel Xeon).", "r²SCAN+rVV10 relaxation of a molecule in the DFT code, with the learned potential PET-MAD choosing the steps, 4 runs (2 to 13 atoms): 13 to 198 s each on 8 vCPUs (AMD EPYC, Intel Xeon).", "r²SCAN+rVV10 single point of a molecule in the DFT code, with a search for lower electronic states, 3 runs (2 to 13 atoms): 18 to 44 s each on 8 vCPUs (AMD EPYC, Intel Xeon).", "search for the step's paths with the learned potential PET-MAD and D3(BJ), 3 runs (118 atoms): 1,868 to 5,272 s each on 32 vCPUs (AMD EPYC).", "first guesses at the step's saddles with the learned potential PET-MAD and D3(BJ), 3 runs (118 atoms): 287 to 326 s each on 16 vCPUs (AMD EPYC, Intel Xeon).", "searches for saddles and their ends with a learned potential, and not DFT, 9 runs (118 atoms): 11 to 186 s each on one shared H100.", "turning groups about their bonds, with no energies, 3 runs: 3 s each on 4 vCPUs (Intel Xeon).", "checks of the proposed structures with the learned potential PET-MAD and D3(BJ), 3 runs (118 atoms): 201 to 348 s each on 8 vCPUs (Intel Xeon).", "r²SCAN+rVV10 search for saddles and their ends in the DFT code, with the learned potential PET-MAD choosing the steps, 3 runs (118 atoms): 3,964 to 5,496 s each on 32 vCPUs (AMD EPYC).", "r²SCAN+rVV10 search for saddles and their ends in the DFT code, with the learned potential PET-MAD choosing the steps, 2 runs (118 atoms): 2,049 to 2,705 s each on 16 vCPUs (AMD EPYC).", "anneals by molecular dynamics, and relaxations with a learned potential, and not DFT, 2 runs (105 to 116 atoms): 19 to 31 s each on one shared H100.", "rev-vdW-DF2 single point of a molecule in the DFT code, with a search for lower electronic states, 3 runs (2 to 13 atoms): 10 to 29 s each on 8 vCPUs (AMD EPYC, Intel Xeon).", "optB88-vdW single point of a molecule in the DFT code, with a search for lower electronic states, 3 runs (2 to 13 atoms): 10 to 31 s each on 8 vCPUs (AMD EPYC, Intel Xeon).", "HSE06-D3(BJ) single point of a molecule in the DFT code, with a search for lower electronic states, 2 runs (2 atoms): 9 to 15 s each on 8 vCPUs (AMD EPYC, Intel Xeon).", "rev-vdW-DF2 single point, with a search for lower electronic states, 4 runs (105 to 118 atoms): 48 to 124 s each on 16 vCPUs (AMD EPYC, Intel Xeon).", "optB88-vdW single point, with a search for lower electronic states, 4 runs (105 to 118 atoms): 56 to 130 s each on 16 vCPUs (AMD EPYC, Intel Xeon).", "HSE06-D3(BJ) single point, with a search for lower electronic states, 4 runs (105 to 118 atoms): 323 to 874 s each on 16 vCPUs (AMD EPYC, Intel Xeon).", "rev-vdW-DF2 single points on 4 structures in the DFT code, with a search for lower electronic states (118 atoms): 277 s on 16 vCPUs (AMD EPYC).", "optB88-vdW single points on 4 structures in the DFT code, with a search for lower electronic states (118 atoms): 197 s on 16 vCPUs (AMD EPYC).", "HSE06-D3(BJ) single points on 4 structures in the DFT code, with a search for lower electronic states (118 atoms): 1,524 s on 16 vCPUs (AMD EPYC).", "search for the lowest product with the learned potential PET-MAD and D3(BJ) (118 atoms): 144 s on 16 vCPUs (AMD EPYC).", "r²SCAN+rVV10 search near a path's top in the DFT code, with the learned potential PET-MAD choosing the steps, 2 runs (118 atoms): 229 to 431 s each on 16 vCPUs (AMD EPYC).", "HSE06-D3(BJ) single point of a molecule in the DFT code, with a search for lower electronic states (13 atoms): 28 s on 16 vCPUs (AMD EPYC).", "r²SCAN+rVV10 force constants by finite differences in the DFT code, 8 runs (105 to 118 atoms): 311 to 1,092 s each on 16 vCPUs (AMD EPYC, Intel Xeon).", "r²SCAN+rVV10 force constants by finite differences in the DFT code, 3 runs (2 to 13 atoms): 25 to 442 s each on 8 vCPUs (AMD EPYC)."]}